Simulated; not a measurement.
{"formula": "ZnInGaO4", "space_group": "R3m", "property": "point defect", "of": {"defect": "Er on In's site"}, "method": {"name": "HSE06 supercell at one k-point, with the atoms relaxed from where r²SCAN left them after a search in PBEsol, and corrected for its size, with the 4f electrons of Er held in the core, as many as Er³⁺ has", "program": "VASP 6.6.1, with our DFT code for the band gap and the permittivities, and pydefect 0.10.1 for the correction", "known_error": "This sort of defect wasn't checked systematically, but donors' levels deeper than 0.1 eV were 0.3 eV from measured ones on average, and anion vacancies' 0.5 eV; any level at which the 4f shell of Er gains or loses an electron is missing, and so is any charge that needs one; those tests had no relaxation in the hybrid. This method failed a later check on impurities of many sorts, though it would have passed without the cases in Ge. It missed 11 of 52 measured levels, and we allowed at most a fifth. With each missed one put at a band edge, it was off by 17% of the gap on average, and a guess of mid-gap by 24%. That leaves out 54 more, which it hadn't settled or hadn't been run for. Of the 33 in hosts other than Ge it missed 2, and was off by 9%, against that guess's 24%."}, "notes": ["Charges from +2 to −2 were calculated, in a supercell of 63 atoms whose images lie 9.9 Å apart. There, at one mean-value k-point, away from Γ, VASP relaxed 25 defect structures with PBEsol, and then, with r²SCAN, the best at each charge that the defect held. A relaxation stops, often at its first step in the second functional, once it is predicted to gain under 4 meV more in the first or 8 meV in the second, and that gain is counted. One that runs out of steps may have up to 50 meV left. The size correction (after Kumagai and Oba) uses a static permittivity of 9.4 to 13.0 by axis.", "An electron that might trap itself beside it wasn't sought.", "The remaining notes are on the crystal's structure and ground state.", "The gap of an oxide of Zn, Cd, In or tetravalent Sn in r²SCAN is often half the real one."], "caution": "Some of these results are doubtful; see the notes after them.", "structure": {"cell": {"a": 3.311, "c": 25.764}, "sites": [["Zn", "3a", 0, 0, 0], ["In", "3a", 0, 0, 0.2157], ["Ga", "3a", 0, 0, 0.4316], ["O", "3a", 0, 0, 0.0977], ["O", "3a", 0, 0, 0.3553], ["O", "3a", 0, 0, 0.5074], ["O", "3a", 0, 0, 0.9235]], "relaxed_in": "r²SCAN", "starting_structure": "a calculated one from the Materials Project"}, "values": {"stable_charges": null, "transition_levels": null}, "ground_state": {"method": "r²SCAN", "program": "our DFT code", "energy_above_hull_meV_per_atom": 22, "magnetic_order": "none"}, "notes_on_the_results": {"notes": ["VASP then relaxed the perfect cell and three of the defect's structures in HSE06, on the same lattice. The perfect cell's atoms moved by up to 0.02 Å, which gained 0.02 eV, and the defect's structures were given the same moves beforehand. The valence-band top is the perfect cell's highest level, moved by r²SCAN's step from its k-point to the true top. The gap of 3.03 eV is HSE06's by our DFT code on r²SCAN's structure, plus the 0.02 eV by which relaxing widened it at the cell's k-point.", "With r²SCAN, VASP also ran the states that are stable or nearly so in a larger supercell, of 175 atoms whose images lie 12.8 Å apart, but at a charge of +1, a carrier that was held in the first cell didn't stay localised there. So they all keep the first cell's energies, of which that state's is less sure than usual.", "Its levels in HSE06 aren't settled, since the study in r²SCAN, with self-interaction taken out, traps a hole on it, and the hybrid binds it less than that study does, and by under 0.6 eV if at all, starting from a structure from that study.", "Counting from the valence-band top, the study from r²SCAN's energies, in HSE06's gap of 3.01 eV on r²SCAN's structure, has (+1/0) at 0.33 eV. That study's energy at a charge of +1 isn't plain r²SCAN's, whose self-interaction tends to spread a carrier. The trapped hole's energy is taken from its orbital, as calculated in the same structure without that carrier. Not all of that study's levels are settled.", "These further numbers aren't settled. By HSE06's own states, at +2, +1 and 0, (+1/0) lies 0.06 eV above the valence-band top. The energy of so spread a hole depends on the cell. At its one k-point, the perfect crystal's highest filled level lies 0.14 eV below the valence-band top, and the hole gains up to 0.18 eV by exchange with itself.", "The functionals r²SCAN and DD-RSH-CAM disagree on whether this defect can turn positive (a donor level): in r²SCAN it is stable at a charge of 0; in DD-RSH-CAM at +2, +1 and 0. A level counts here however deep it is, and needn't dope the crystal. In r²SCAN a state at a disputed charge isn't counted, so that difference may not be real. Further charges may be stable in r²SCAN. The defect has no settled list of charges in HSE06. No level has a value in two of them. These results aren't independent: each hybrid starts from r²SCAN's structures and spins and tries no other charge, and r²SCAN takes HSE06's band edges.", "Across a series of dopants on In's site in this crystal, r²SCAN, HSE06 and DD-RSH-CAM only partly agree on the trend of the levels that all three give as values. Among 10 dopants, 23 pairs of those levels have the same charges and lie at least 5% of the gap apart in some functional, and all three put 18 of these pairs in the same order. That leaves out any level that one of them doesn't settle, on which they may agree less. On whether a dopant can turn positive, negative, both or neither anywhere in the gap, they agree for 10 of the 11 whose stable charges all three give."]}, "run_times": {"this_property": ["Our DFT code, r²SCAN single point (7 atoms, 121 k-points): 4 s on 4 vCPUs (AMD EPYC).", "Our DFT code, HSE06 single point with band energies (7 atoms, 121 k-points, bands at 3 k-points): 31 s on 16 vCPUs (AMD EPYC).", "Our DFT code, r²SCAN single point with band energies (7 atoms, 432 k-points, bands at 4 k-points): 5 s on 4 vCPUs (AMD EPYC).", "Our DFT code, r²SCAN DFPT Γ-point phonons, permittivity and Born charges with their ground state (7 atoms, 256 k-points, further k-points of its own for the field's response): 15 s on 16 vCPUs (AMD EPYC).", "pydefect, finite-size charge corrections, 28 runs: 2 s each on 4 vCPUs, summing to 56 s.", "Its runs, timed or not, include those on the perfect crystal, and the semilocal search for the defect's structures."]}}